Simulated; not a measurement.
{"formula": "K2Na3Pb", "space_group": "R-3m", "property": "optical response and colour of a metal", "method": {"name": "r²SCAN", "program": "dft", "known_error": "In our tests on 21 metals, its reflectance near 633 nm missed the measured one by 4 percentage points in the median, but by 19 to 28 in copper, TiN and AuAl₂, and in an earlier test by 38 in VN."}, "notes": ["The spectrum is that of independent particles, without local fields or spin–orbit coupling. The free electrons' damping isn't calculated, but taken as 0.1 eV. The transitions between bands are smeared by 0.1 eV, and their lifetimes, which would smooth peaks and dips, are left out.", "A reflectance is a flat surface's at normal incidence, and the colour is that of its mirror reflection in daylight. They and ε are means over polarisations. The film is free-standing and has that mean ε, and the sunlight is AM1.5G. The sphere is far smaller than the wavelength, and a value for a range is a mean over photon energy. The dip is the lowest clear local minimum from 390 to 750 nm, and its place is only rough.", "The lowest plasmon is taken as the first energy at which ε₁ rises through zero with an ε₂ under 2, or under 5 if that zero is sharp. The strongest peak of energy loss can lie far higher."], "structure": {"cell": {"a": 7.066, "c": 16.588}, "sites": [["K", "6c", 0, 0, 0.3686], ["Na", "9d", 0.5, 0, 0.5], ["Pb", "3a", 0, 0, 0]], "relaxed_in": "r²SCAN", "starting_structure": "a calculated one from the Alexandria database"}, "values": {"unscreened_plasma_energy_of_free_electrons_eV": 2.95, "least_unscreened_plasma_energy_over_polarisations_eV": 2.16, "polarisation_of_plasmon_and_onset": "along c", "lowest_plasmon_eV": 5.53, "interband_onset_eV": 0.37, "reflectance_percent": {"450 nm": 58, "550 nm": 64, "633 nm": 63, "650 nm": 63}, "permittivity_at_633_nm": {"ε1": -7.0, "ε2": 9.3}, "dip_in_reflectance": {"wavelength_nm": 460, "reflectance_percent": 56}, "interband_ε2": {"0.5 eV": 6.1, "0.75 eV": 20, "1 eV": 23, "1.25 eV": 18, "1.5 eV": 21, "2 eV": 8.7, "3 eV": 3.0, "5 eV": 1.3}, "plasmonic_quality_−ε1/ε2_at_633_nm": 0.75, "colour_CIELAB": {"L*": 83, "a*": -2, "b*": 4, "C*": 5}, "sunlight_absorbed_by_an_opaque_piece_percent": 40, "daylight_through_a_10_nm_film_percent": 47, "width_of_hyperbolic_range_eV": 0.01, "absorption_of_a_small_sphere_in_water_um2_per_um3": {"400 to 700 nm": 51, "700 to 1350 nm": 6.6}, "mean_interband_ε2_from_800_to_2500_nm": 19}, "ground_state": {"method": "r²SCAN", "program": "dft", "energy_above_hull_meV_per_atom": 33, "magnetic_order": "none"}, "notes_on_the_results": {"notes": ["The free electrons' plasma energy is 2.95 eV (2.2 across c and 4.1 along c). The plasmon is given for light polarised along c, where the crystal conducts best. With the transitions between bands, the lowest plasmon lies at 5.53 eV, where that polarisation's ε₁ rises through zero and ε₂, with the free electrons' part, is 0.54. By axis, the lowest plasmons are: 6.50 eV (a zero at 0.43 eV is too damped) across c and 5.53 eV along c.", "Up to 8 eV, the mean ε₂ of the transitions between bands has local peaks of 25 at 0.9 eV and 1.4 at 4.8 eV. For light polarised along c, the ε₂ of the transitions between bands first reaches 1 at 0.37 eV. A clear window, in which it stays under 1 just above the plasmon, is looked for only where the plasmon lies under 5 eV.", "At 633 nm, by axis, ε is −5.5 + 11i across c and −9.9 + 6.0i along c. Depending on the polarisation, it reflects 57% across c and 75% along c, a contrast of 18 points.", "Between 0.5 and 5 eV, a small sphere of it in water absorbs with its most prominent peak at 3.47 eV, where its cross-section for each volume is 174 μm² per μm³ and ε is −2.6 + 1.2i for the polarisation that absorbs most. The sphere's plasmon needs ε₁ near −3.5 and a small ε₂.", "From 0.43 eV to 1.48 eV, ε₁ is negative for one polarisation and positive for another, and that is the widest of several such stretches. But to count as hyperbolic it has to be larger in size than ε₂ in both, and no such range is 0.05 eV wide. Within that stretch it comes nearest at 0.51 eV, where ε is 9.3 + 8.1i across c and −26 + 23i along c.", "The remaining notes are on the crystal's structure and ground state.", "Spin–orbit coupling takes the ground state's density of states at the Fermi level from 0.39 to 0.48 per eV per atom."]}, "run_times": {"this_property": ["r²SCAN single point with independent-particle optics (6 atoms, 7×7×7 k-mesh, 93 bands, k·p interpolation between the k-points): 51 s on 4 vCPUs (Intel Xeon)."]}}